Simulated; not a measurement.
{"formula": "CaCo4Sn6", "space_group": "I-42m", "property": "Mössbauer parameters", "of": {"nucleus": "119Sn"}, "method": {"name": "r²SCAN", "program": "dft", "known_error": "In our tests its isomer shifts missed 27 measured ones by 0.12 mm/s on average, and its splittings were typically a quarter off, and too large for tin(II)."}, "notes": ["The parameters are for atoms at rest. Velocities are for the γ ray of 23.87 keV. The splitting has the sign of eQVzz, for the excited level's tabulated quadrupole moment Q of −132 mb (Stone, IAEA, INDC(NDS)-0833, 2021). A site's number counts its element's sites in the structure's order.", "The isomer shift is against CaSnO₃ or SnO₂, from the density at the nucleus by a straight line that is fitted to the measured shifts of 27 sites. How well it ranks similar crystals hasn't been tested.", "Spin–orbit coupling is left out, which can move the gradients at and beside Sn. In our tests it moved some heavy elements' by next to nothing, and Bi's in Bi₂Se₃ by over half.", "The remaining notes are on the crystal's structure and ground state.", "r²SCAN puts the magnetic metals Cr, Fe and Co too low in energy beside many of their compounds, so one that has been made can seem unstable, most of all where that element is among its competing phases. r²SCAN puts grey tin, the reference for Sn, about 0.1 eV per atom too far below white tin, the metal (against the real difference in Mehl et al., arXiv:2010.07168). So a metal's formation energy can be about 0.1 eV too high for each Sn atom, as our fit to measured intermetallics also finds, with a wide scatter. That changes its energy above the hull only where elemental Sn is a competing phase."], "values": {"sites": {"Sn1": {"isomer_shift_mm_per_s": 1.83, "quadrupole_splitting_mm_per_s": -2.1, "Vzz_1e21_V_per_m2": 24.8, "asymmetry": 0.38, "Vzz_axis": "along c"}, "Sn2": {"isomer_shift_mm_per_s": 1.95, "quadrupole_splitting_mm_per_s": 2.06, "Vzz_1e21_V_per_m2": -24.8, "asymmetry": 0.12, "Vzz_axis": "towards a neighbouring Co"}}, "mean_isomer_shift_mm_per_s": 1.91}, "structure": {"cell": {"a": 6.678, "c": 9.294}, "sites": [["Ca", "2a", 0, 0, 0], ["Co", "8i", 0.1698, 0.1698, 0.4231], ["Sn", "4c", 0, 0.5, 0], ["Sn", "8i", 0.1754, 0.1754, 0.7056]], "relaxed_in": "r²SCAN", "starting_structure": "a calculated one from the Open Quantum Materials Database"}, "ground_state": {"method": "r²SCAN", "program": "dft", "energy_above_hull_meV_per_atom": 42, "magnetic_order": "none"}, "notes_on_the_results": {"notes": ["By Löwdin's projections, Sn1's valence shell holds 1.42 s and 2.76 p electrons, of which the p orbital along the axis of Vzz holds 0.73 electrons, and the two across it 1.01 each on average; Sn2's valence shell holds 1.46 s and 2.75 p electrons, of which the p orbital along the axis of Vzz holds 1.08 electrons, and the two across it 0.83 each on average. These counts move charge from anions to cations, so they compare only between sites with like neighbours, and to about 0.03 electron. In our tests such counts followed large changes of a gradient, but not always those of about 10%. In a few test crystals an s electron was worth about +3.6 mm/s of shift, and a p electron −0.4."]}, "run_times": {"this_property": ["r²SCAN single point with electric field gradients (11 atoms, 10×10×10 k-mesh): 21 s on 16 vCPUs (AMD EPYC).", "r²SCAN single point with electric field gradients (11 atoms, 432 k-points): 35 s on 4 vCPUs (AMD EPYC).", "r²SCAN single point (11 atoms, 432 k-points): 48 s on 4 vCPUs (AMD EPYC).", "Together these used 11 vCPU-minutes."]}}